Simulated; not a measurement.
{"formula": "InPO4·H2O", "space_group": "P-1", "property": "band gap", "method": {"name": "HSE06, without phonons or spin–orbit coupling, but for the values that name the coupling", "program": "dft"}, "notes": ["Coordinates of k are in the reciprocal axes of the conventional cell."], "values": {"band_gap_eV": 5.53, "gap_type": "indirect", "valence_top_at": "zone-boundary point k = (0.5, 0, −0.5)", "conduction_bottom_at": "Γ", "least_direct_gap_eV": 5.68, "least_direct_gap_at": "Γ", "band_gap_with_spin_orbit_eV": 5.54}, "structure": {"cell": {"a": 5.453, "b": 5.531, "c": 6.563, "alpha": 97.44, "beta": 94.6, "gamma": 107.34}, "sites": [["In", "2i", 0.1404, 0.232, 0.2204], ["H", "2i", 0.4072, 0.8532, 0.2537], ["H", "2i", 0.4161, 0.8735, 0.7868], ["P", "2i", 0.2316, 0.3762, 0.7447], ["O", "2i", 0.0839, 0.271, 0.5307], ["O", "2i", 0.1392, 0.1604, 0.8816], ["O", "2i", 0.1714, 0.618, 0.8413], ["O", "2i", 0.4232, 0.0365, 0.2651], ["O", "2i", 0.4733, 0.5645, 0.2507]], "relaxed_in": "r²SCAN", "starting_structure": "a measured one from the Crystallography Open Database"}, "ground_state": {"method": "r²SCAN", "program": "dft", "energy_above_hull_meV_per_atom": 0, "band_gap_eV": 4.34, "magnetic_order": "none"}, "notes_on_the_results": {"notes": ["The gap with spin–orbit coupling is HSE06's, plus the 0.01 eV that the coupling adds to the gap in r²SCAN on this structure."], "on_the_method": {"known_error": "In our tests on crystals other than halides to which it gave 4 to 6 eV, HSE06 missed 14 measured band gaps by 0.4 eV on average, nearly always too narrow, and 28 edges of absorption by as much, either way."}}, "run_times": {"this_property": ["HSE06 single point with band energies (18 atoms, 36 k-points, bands at 6 k-points): 15 s on 16 vCPUs (AMD EPYC).", "r²SCAN+SOC single point with band energies (18 atoms, 60 k-points, with a search for the band edges over many further k-points): 14 s on 16 vCPUs (AMD EPYC).", "Together these used 7.7 vCPU-minutes.", "Of these, the runs added for a study of the band edges with spin–orbit coupling (methods run: r²SCAN+SOC) used 3.7 vCPU-minutes.", "A calculation may also rest on runs that weren't added for it."]}}